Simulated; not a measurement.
{"fragment": "Ta((CH3)3CN)(HN(CH3)2)(N(CH3)2)N", "formula": "TaC8H22N4", "face": "ε-TaN(10-11)", "about": "Part of a network of reactions for the thermal atomic layer deposition of TaN on itself. The slab was cut from the crystal at rev-vdW-DF2's lattice (a = 5.210, c = 2.913 Å), and is 9.2 Å thick, with its lowest 58% of atoms held and N outermost. In rev-vdW-DF2 it had the lowest surface energy of 12 endings with the film's own formula, of 4 low-index faces that aren't polar, each in its smallest cell. In rev-vdW-DF2's tests of this slab with Cl, CO and an adatom, a finer k-mesh than the energies' moved an energy of adsorption by up to 0.02 eV (0.7%), a wider cell (where the site was the same) by 0.006 eV (0.3%), and more held layers by 0.03 eV (1.1%), where the percentages are of those energies' mean size. Vibrations are taken on a rigid slab, so by the reduced mass the stretch of a bond to one of its N, other than H's, can be a quarter or more too low. The film is taken to be this form of the crystal, though it may grow in another, or be amorphous.", "method": "Plane-wave PAW DFT. rev-vdW-DF2 made the structures and vibrations, from starts that learned potentials proposed, and r²SCAN+rVV10, optB88-vdW and RPBE are single points on those structures. optB88-vdW is close kin to rev-vdW-DF2, so their agreement shows little, and RPBE has no dispersion, so it binds large fragments too weakly. A star marks what is adsorbed. Each fragment is alone in its cell on a clean face, where a film that grows is crowded and rough. Energies are electronic, with no zero-point energy unless they say so. The slab is Ta84N84, with its lowest 98 atoms held, in a cell of 1.96 nm² by 27.5 Å, with a dipole correction. Its k-mesh is 2×2 shifted for structures and 2×2 shifted for energies, which are extrapolated from a Gaussian smearing of 0.2 eV. Each energy had a search for lower electronic states. rev-vdW-DF2's also tested for a magnet, and the other methods have spin only where it found one. Free molecules and solids were relaxed in rev-vdW-DF2 too, in cells and meshes of their own, and each method has one cutoff for them and the slab. Atoms count as bonded within 1.22 times the sum of their covalent radii plus 0.1 Å, and hollows of different stacking aren't told apart. Wavenumbers are with the slab held still, so by the reduced mass the stretch of a bond to one of its atoms is too low, by up to about half where that atom is much the lighter.", "search": "The learned potential PET-MAD relaxed 112 starts, which were made by docking it at random sites. It then tried 96 changes to the lowest. Another learned potential relaxed 144 more starts. DFT relaxed 4 of the proposed structures.", "known_errors": ["Against 9 binding energies of H, O and small molecules on Ru, Rh and Ir, derived from measurements, the mean absolute error was 0.33 eV (29% of the mean size) in rev-vdW-DF2, 0.49 (43%) in r²SCAN+rVV10, 0.33 (29%) in optB88-vdW and 0.29 (25%) in RPBE. In rev-vdW-DF2, all of them were too strong. RPBE's error is mostly that of NH₃ and two alkanes, which it binds too weakly or not at all. In rev-vdW-DF2, 7 differences between them of over 0.2 eV (0.61 on average) were 25% off, and 100% had the right sign. So rev-vdW-DF2 missed our pass mark (0.2 eV and 25%, with differences under 50% off and 85% right in sign). Trends between faces are barely tested. No measured case had a halogen, a precursor or a large ligand, or was on Mo or a compound.", "In all 26 whole reactions that were checked against tabulated enthalpies (of metal halides, carbonyls and RuO₄), all four methods put the way from the gaseous precursor to the film too far uphill, by a mean 1.6 to 1.9 eV a molecule (47% to 57% of the mean size). Their spread doesn't show this error, and how it's shared among the steps is unknown.", "A random 75 early fragments were searched again, about three times as hard and from another seed. In rev-vdW-DF2 that found a state over 0.1 eV lower (3% of a mean formation energy) in 6 of them, by at most 0.8 eV. The larger ones among them had had about 50 to 65 starts on PET-MAD, where later ones have 112."], "first_starts_that_became_something_else_on_PET-MAD": {"Ta((CH3)3CN)(N(CH3)2)N* + HN(CH3)2*": 4, "Ta((CH3)3CN)(N(CH3)2)(NH)* + N(CH3)2*": 1, "Ta(CH3C(CH3)2NN)(HN(CH3)2)(N(CH3)2)*": 1, "Ta((CH3)3CN)(HN(CH3)2)N* + N(CH3)2*": 1, "others": 1}, "formation_energy_eV": {"reaction": "Ta(solid) + 8 CH4(g) + 4 NH3(g) → Ta((CH3)3CN)(HN(CH3)2)(N(CH3)2)N* + 11 H2(g)", "rev-vdW-DF2": 1.09, "r²SCAN+rVV10": 1.47, "optB88-vdW": 0.52, "RPBE": 5.24, "range": "4.72 eV, 227% of their mean size (0.95 eV without RPBE)", "signs": "agree"}, "in_rev-vdW-DF2": {"bonded": "Ta to 1 N and 2 Ta; C to 1 Ta; N to 1 Ta; N to 2 Ta", "bonds_to_the_slab_Å": {"Ta1–N(s)": [2.07], "Ta1–Ta(s)": [2.99, 3.14], "C7–Ta(s)": [2.77], "N30–Ta(s)": [2.25], "N35–Ta(s)": [2.01, 2.2]}, "own_bonds_Å": {"C2–C6": 1.54, "C6–C7": 1.55, "C6–C11": 1.54, "Ta1–N15": 1.81, "C6–N15": 1.43, "Ta1–N20": 2.35, "C16–N20": 1.49, "N20–C22": 1.48, "Ta1–N30": 2.27, "C26–N30": 1.49, "N30–C31": 1.47, "Ta1–N35": 1.96}, "bader_charge_e": -0.59, "bader_charges_e": {"Ta1": 2.33, "C2": 0.03, "C6": 0.44, "C7": -0.06, "C11": 0.03, "N15": -1.23, "C16": 0.3, "N20": -1.02, "C22": 0.3, "C26": 0.28, "N30": -1.2, "C31": 0.3, "N35": -1.51}, "work_function_eV": {"clean": 4.27, "with_it": 3.27}, "d_band_centre_of_the_bonded_atoms_when_clean_eV": 0.86, "largest_move_of_a_slab_atom_Å": 0.13, "wavenumbers_cm-1": "25 40 62 68 83 96 102 106 113 140 155 180 184 206 210 227 235 239 245 260 265 273 276 281 292 302 319 357 372 385 396 426 436 471 481 510 561 783 791 866 879 885 894 955 992 999 1007 1014 1035 1038 1073 1090 1097 1122 1125 1171 1190 1195 1214 1237 1242 1295 1335 1359 1384 1386 1392 1397 1407 1415 1416 1426 1427 1431 1432 1434 1437 1443 1445 1450 1452 1460 1465 2681 2867 2874 2878 2927 2929 2931 2933 2933 2949 2982 3000 3003 3007 3009 3010 3012 3013 3023 3045 3056 3347", "poses_and_their_eV_above_it_on_the_structures_mesh": [["Ta to 1 N and 2 Ta; C to 1 Ta; N to 1 Ta; N to 2 Ta", 0.0], ["Ta to 1 N and 2 Ta; N to 1 Ta; N to 2 Ta", 0.17], ["Ta to 1 N and 2 Ta; N to 1 Ta; N to 2 Ta", 0.22]], "structure_Å": "Ta1 0.00 0.00 1.68; C2 0.74 3.14 4.17; H3 -0.09 3.55 3.56; H4 1.30 3.98 4.61; H5 0.31 2.55 4.99; C6 1.65 2.26 3.29; C7 2.27 3.16 2.19; H8 2.94 2.51 1.57; H9 2.89 3.96 2.63; H10 1.46 3.64 1.61; C11 2.79 1.66 4.14; H12 2.37 1.02 4.93; H13 3.44 1.04 3.51; H14 3.40 2.45 4.61; N15 0.88 1.20 2.71; C16 -2.84 0.32 3.25; H17 -3.38 0.18 2.31; H18 -2.52 1.36 3.34; H19 -3.51 0.06 4.09; N20 -1.64 -0.56 3.26; H21 -1.97 -1.50 3.01; C22 -1.07 -0.63 4.62; H23 -0.76 0.38 4.92; H24 -1.81 -1.02 5.34; H25 -0.18 -1.28 4.62; C26 1.78 -2.40 2.46; H27 2.17 -3.42 2.29; H28 1.65 -2.24 3.55; H29 2.53 -1.69 2.09; N30 0.48 -2.22 1.75; C31 -0.46 -3.23 2.26; H32 -0.58 -3.14 3.36; H33 -0.10 -4.25 2.05; H34 -1.44 -3.14 1.78; N35 -1.41 0.80 0.58; Ta(s) -0.19 0.63 -1.24; Ta(s) 0.76 -2.15 -0.48; N(s) 1.29 -0.21 0.08; Ta(s) 2.74 3.53 -0.51; Ta(s) -2.89 1.63 -0.49"}, "run_times": ["a search for a fragment's poses with the learned potential PET-MAD (203 atoms): 2,336 s on 16 vCPUs (AMD EPYC).", "relaxations with a learned potential, and not DFT (203 atoms): 49 s on one shared H100.", "rev-vdW-DF2 relaxation of a slab, 5 runs (168 to 203 atoms): 202 to 4,107 s each on 16 vCPUs (AMD EPYC, Intel Xeon).", "a run of the DFT code that needed more memory, 2 runs (168 to 203 atoms): 312 to 349 s each on 16 vCPUs (AMD EPYC).", "rev-vdW-DF2 single point on a slab, with a search for lower electronic states, 2 runs (168 to 203 atoms): 755 to 890 s each on 32 vCPUs (AMD EPYC).", "r²SCAN+rVV10 single point on a slab, with a search for lower electronic states, 2 runs (168 to 203 atoms): 1,000 to 1,520 s each on 16 vCPUs (Intel Xeon).", "optB88-vdW single point on a slab, with a search for lower electronic states, 2 runs (168 to 203 atoms): 426 to 496 s each on 16 vCPUs (AMD EPYC, Intel Xeon).", "RPBE single point on a slab, with a search for lower electronic states, 2 runs (168 to 203 atoms): 235 to 431 s each on 16 vCPUs (AMD EPYC, Intel Xeon).", "rev-vdW-DF2 single point on a slab, with a search for lower electronic states (168 atoms): 192 s on 16 vCPUs (AMD EPYC).", "rev-vdW-DF2 force constants of an adsorbate by finite differences in the DFT code, 6 runs (203 atoms): 3,515 to 12,599 s each on 16 vCPUs (AMD EPYC, Intel Xeon)."]}